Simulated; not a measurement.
{"material": "amorphous SiO₂/largely crystalline HfO₂ with an oxide layer of 50% Mg and 50% Sc", "family": "dipole layers between amorphous silica and largely crystalline hafnia", "design": {"dopant": "Sc", "codopant": "Mg", "share": 50}, "added_cations_1e14_per_cm2": {"Mg": 3.63, "Sc": 3.63}, "method": "Learned potentials made this structure. NEP89 quenched the two films, and PET-MAD relaxed them, and then, with every mass set to 25 u, melted the middle of the stack at 5000 K, held it at 3200 K for 4.5 ps, cooled it to 1400 K in 9 ps and then to 100 K, and relaxed it. r²SCAN at 500 eV (PAW, Γ point, dipole correction) then relaxed it for up to 12 steps, towards 0.12 eV/Å. Atoms tagged 0 stayed where the potentials put them, and those tagged 2 moved as one body. The undoped stacks' and crystalline oxides' values were calculated beforehand in the DFT code, with the same PAW files. A threshold shift is the vacuum step of a blank, which is the same stack with a layer of HfO₂, less this stack's.", "check_against_measurements": "This method missed its check: for six elements, differences between mean shifts were 0.32 V off, where 0.25 was allowed and predicting no change gives 0.44. That supports a large change's direction, and not its size. The other quantities are unchecked. Measured with Sc alone, in other stacks: −0.05 V for a whole film of its oxide, with fixed charge taken out (Adachi et al., ECS Transactions 11(4), 157, 2007).", "limits": "There is no silicon channel, gate metal or fixed charge, and the layer was put at the interface by hand. The potentials have no explicit long-range electrostatics. PET-MAD's energies favour large dipoles more than r²SCAN's do, so it probably exaggerates differences between layers. The slab's free faces can set its gap. The melt's height is fixed by an assumed volume for each oxide, which the added thickness mostly repeats.", "note": "This is one small glass. Its step scatters from glass to glass by 0.6 to 1.2 V, depending on the layer, so only the mean of many is a prediction. A state's shares are as the DFT code divides it among the atoms, and another division would give other shares.", "zero_of_the_shifts": "The blank only adds HfO₂ to HfO₂, which should shift nothing, yet its vacuum step lies 0.26 ± 0.05 V from that of the stack with no layer, for an unknown cause. So the zero of these shifts is unsure by about that much, and those from the blank were mostly more negative than the measured ones.", "threshold_shift_of_all_cells_V": {"mean": -0.277, "standard_error": 0.072, "cells": 128, "mean_from_the_stack_with_no_layer": -0.012}, "r2SCAN": {"vacuum_step_hafnia_less_silica_eV": -0.516, "slab_gap_eV": 3.231, "highest_filled_state_shares": {"Si": 0.0, "O": 0.96, "Hf": 0.04, "Mg": 0.0, "Sc": 0.0}, "lowest_empty_state_shares": {"Si": 0.02, "O": 0.33, "Hf": 0.34, "Mg": 0.0, "Sc": 0.32}, "threshold_shift_V": -1.886, "largest_force_left_eV_per_angstrom": 0.1, "dopants": {"Mg": {"effective_coordination_number": 3.98, "oxygen_bond_angstrom": 2.002, "share_of_its_oxygens_on_Si": 0.87, "share_of_its_oxygens_on_Hf": 0.2}, "Sc": {"effective_coordination_number": 5.44, "oxygen_bond_angstrom": 2.125, "share_of_its_oxygens_on_Si": 0.5, "share_of_its_oxygens_on_Hf": 0.65}}, "Si_O_Si_bridges": 38, "oxygens_on_one_Si": 20, "O_O_bonds": 0}, "structure_from_the_learned_potentials": {"cell_angstrom": [10.5, 10.5, 28.0], "elements": "Si O O O O O Si Si Si O O Si O O O O Si O Si O O Si Si O O O Si O O Si O O Si Si O Si O Si O O Si Si Si O O O O O Si O O O O O O O O O Si O O O Si O Si O Si O O O Si O Hf Hf Hf O O O O O O O O O O O O Hf Hf Hf O O Hf Hf Hf O Hf Hf O Hf Hf O O O O O Hf O O O Hf Hf O Hf O O O Hf O Hf O O O O O O O O Hf O O O O O O Hf Hf Hf O Hf O O O O O Mg O O O Sc O Mg O O Mg Sc Sc O Sc Mg O O", "tags": "111000101110100101011000000101000111100011001001010100101011011010010101222211222112211111121122212121211122111121112212211112222212212122211122111111111111111111", "positions_angstrom": [[7.958, 4.858, 10.896], [9.011, 5.072, 9.672], [5.453, 10.304, 10.411], [1.648, 9.165, 5.463], [3.771, 7.743, 5.085], [7.476, 1.032, 5.726], [3.856, 1.607, 15.688], [8.667, 5.42, 8.139], [2.395, 9.509, 12.817], [7.283, 1.233, 9.938], [6.602, 4.241, 10.25], [5.131, 8.196, 5.872], [2.278, 8.581, 14.195], [7.151, 5.95, 8.019], [3.136, 3.356, 7.028], [2.859, 5.026, 14.285], [9.757, 3.975, 6.117], [2.339, 3.648, 11.959], [4.71, 3.02, 7.0], [6.626, 1.215, 12.599], [1.731, 4.183, 9.289], [0.182, 9.459, 6.079], [2.316, 7.725, 5.781], [6.136, 0.165, 7.748], [9.752, 8.157, 5.742], [8.655, 4.036, 7.305], [6.038, 0.501, 6.189], [4.067, 4.601, 10.282], [9.465, 2.635, 5.312], [2.498, 4.605, 10.618], [4.958, 1.707, 6.062], [1.26, 6.576, 5.362], [10.224, 6.617, 5.927], [6.12, 1.144, 11.075], [3.684, 2.867, 16.696], [5.211, 3.53, 9.965], [8.258, 5.097, 15.034], [5.891, 5.716, 7.03], [1.317, 1.88, 8.33], [0.708, 3.971, 6.834], [6.675, 10.29, 9.216], [1.669, 4.236, 13.436], [0.189, 0.71, 8.489], [9.818, 6.382, 7.498], [1.213, 0.143, 12.594], [0.458, 9.828, 7.655], [9.933, 0.17, 5.363], [9.421, 0.844, 12.697], [9.016, 1.282, 6.08], [2.436, 0.676, 15.581], [6.062, 6.858, 5.856], [0.039, 0.449, 10.105], [9.345, 1.273, 7.7], [4.539, 5.926, 7.922], [3.75, 7.62, 9.758], [2.402, 7.455, 7.392], [4.037, 7.066, 12.394], [9.585, 5.311, 5.189], [10.304, 10.465, 11.634], [1.491, 2.802, 14.163], [4.741, 8.423, 7.443], [3.734, 10.408, 12.791], [7.463, 6.515, 15.026], [5.104, 2.772, 8.545], [3.042, 7.33, 11.165], [5.697, 9.625, 5.366], [1.774, 3.389, 7.899], [2.029, 6.079, 11.002], [5.662, 4.224, 6.431], [4.933, 2.327, 11.078], [3.788, 7.325, 8.198], [7.571, 9.014, 9.373], [4.294, 4.591, 22.475], [7.794, 9.843, 22.493], [6.044, 1.926, 21.378], [7.794, 0.811, 21.101], [2.548, 7.34, 19.198], [6.091, 6.213, 14.258], [6.045, 8.549, 22.862], [4.295, 3.338, 20.89], [7.797, 8.593, 20.908], [7.915, 6.3, 11.632], [5.758, 4.645, 18.537], [6.042, 5.738, 22.908], [6.04, 0.492, 22.914], [3.124, 4.863, 18.342], [5.977, 2.141, 19.179], [3.131, 9.295, 16.04], [4.275, 6.606, 18.358], [9.534, 4.06, 16.291], [7.9, 2.742, 17.034], [4.294, 0.81, 21.093], [0.071, 7.725, 15.553], [0.833, 8.348, 18.752], [4.293, 9.845, 22.49], [0.793, 0.812, 21.094], [0.794, 4.592, 22.48], [7.426, 3.49, 18.85], [4.296, 8.59, 20.907], [8.067, 6.989, 18.312], [7.792, 4.591, 22.479], [9.523, 8.009, 17.119], [2.544, 0.495, 22.911], [10.196, 9.607, 14.796], [6.185, 7.211, 19.051], [8.541, 5.091, 17.89], [2.545, 7.181, 21.387], [9.54, 3.299, 22.854], [9.403, 2.143, 19.202], [0.406, 5.663, 15.987], [4.219, 3.198, 18.754], [0.689, 1.691, 18.475], [9.547, 8.551, 22.864], [6.094, 9.255, 16.675], [7.053, 7.333, 16.409], [4.803, 8.645, 14.919], [7.794, 6.066, 21.095], [9.543, 1.929, 21.382], [3.782, 6.337, 16.348], [9.545, 7.182, 21.388], [2.546, 5.74, 22.908], [1.067, 10.227, 18.615], [0.748, 3.359, 17.14], [9.691, 7.266, 19.365], [2.571, 2.08, 19.209], [2.545, 3.299, 22.846], [0.789, 3.339, 20.896], [9.545, 0.494, 22.915], [2.544, 1.928, 21.377], [7.793, 3.339, 20.893], [8.706, 7.383, 14.315], [9.544, 5.739, 22.908], [0.795, 6.064, 21.094], [10.317, 0.925, 16.71], [0.794, 8.59, 20.906], [8.392, 0.902, 16.503], [0.794, 9.846, 22.489], [6.044, 7.182, 21.387], [6.042, 3.297, 22.847], [4.201, 6.656, 14.333], [7.24, 10.292, 15.081], [9.214, 2.38, 14.901], [4.295, 6.064, 21.09], [2.544, 8.552, 22.86], [8.468, 3.902, 12.09], [3.489, 1.981, 12.625], [4.385, 8.602, 17.538], [7.481, 10.104, 17.719], [4.746, 0.36, 16.352], [5.657, 10.136, 13.573], [1.616, 8.239, 16.764], [8.255, 2.317, 13.104], [9.592, 9.018, 11.773], [0.428, 5.166, 13.217], [9.099, 5.541, 13.111], [8.59, 9.418, 13.561], [0.424, 1.135, 14.662], [2.132, 8.611, 11.513], [2.305, 4.668, 16.496], [7.821, 8.153, 11.05], [4.465, 1.973, 14.276], [6.876, 8.96, 12.667]]}, "structure_after_r2SCAN": {"cell_angstrom": [10.5, 10.5, 28.0], "elements": "Si O O O O O Si Si Si O O Si O O O O Si O Si O O Si Si O O O Si O O Si O O Si Si O Si O Si O O Si Si Si O O O O O Si O O O O O O O O O Si O O O Si O Si O Si O O O Si O Hf Hf Hf O O O O O O O O O O O O Hf Hf Hf O O Hf Hf Hf O Hf Hf O Hf Hf O O O O O Hf O O O Hf Hf O Hf O O O Hf O Hf O O O O O O O O Hf O O O O O O Hf Hf Hf O Hf O O O O O Mg O O O Sc O Mg O O Mg Sc Sc O Sc Mg O O", "tags": "111000101110100101011000000101000111100011001001010100101011011010010101222211222112211111121122212121211122111121112212211112222212212122211122111111111111111111", "positions_angstrom": [[7.912, 4.917, 10.885], [8.992, 5.088, 9.676], [5.41, 10.366, 10.398], [1.648, 9.165, 5.463], [3.771, 7.743, 5.085], [7.476, 1.032, 5.726], [3.772, 1.716, 15.698], [8.667, 5.42, 8.139], [2.343, 9.588, 12.787], [7.246, 1.283, 9.944], [6.565, 4.292, 10.227], [5.131, 8.196, 5.872], [2.245, 8.659, 14.165], [7.151, 5.95, 8.019], [3.136, 3.356, 7.028], [2.769, 5.131, 14.274], [9.757, 3.975, 6.117], [2.32, 3.752, 11.941], [4.71, 3.02, 7.0], [6.578, 1.281, 12.594], [1.707, 4.195, 9.277], [0.182, 9.459, 6.079], [2.316, 7.725, 5.781], [6.136, 0.165, 7.748], [9.752, 8.157, 5.742], [8.655, 4.036, 7.305], [6.038, 0.501, 6.189], [4.038, 4.652, 10.239], [9.465, 2.635, 5.312], [2.473, 4.675, 10.588], [4.958, 1.707, 6.062], [1.26, 6.576, 5.362], [10.224, 6.617, 5.927], [6.073, 1.202, 11.074], [3.588, 3.004, 16.669], [5.181, 3.571, 9.953], [8.155, 5.228, 15.016], [5.891, 5.716, 7.03], [1.317, 1.88, 8.33], [0.708, 3.971, 6.834], [6.654, 10.336, 9.232], [1.614, 4.32, 13.405], [0.189, 0.71, 8.489], [9.818, 6.382, 7.498], [1.144, 0.197, 12.58], [0.458, 9.828, 7.655], [9.933, 0.17, 5.363], [9.363, 0.945, 12.678], [9.016, 1.282, 6.08], [2.348, 0.801, 15.572], [6.062, 6.858, 5.856], [-0.0, 0.469, 10.098], [9.345, 1.273, 7.7], [4.539, 5.926, 7.922], [3.747, 7.653, 9.749], [2.402, 7.455, 7.392], [3.956, 7.118, 12.38], [9.585, 5.311, 5.189], [10.239, 10.532, 11.641], [1.471, 2.858, 14.09], [4.741, 8.423, 7.443], [3.668, 10.505, 12.773], [7.362, 6.651, 14.997], [5.104, 2.772, 8.545], [2.99, 7.395, 11.138], [5.697, 9.625, 5.366], [1.774, 3.389, 7.899], [1.974, 6.152, 10.924], [5.662, 4.224, 6.431], [4.892, 2.388, 11.078], [3.788, 7.325, 8.198], [7.544, 9.062, 9.408], [4.16, 4.794, 22.432], [7.66, 10.047, 22.45], [5.91, 2.13, 21.335], [7.66, 1.015, 21.058], [2.415, 7.501, 19.17], [5.99, 6.339, 14.234], [5.912, 8.753, 22.819], [4.161, 3.542, 20.847], [7.664, 8.796, 20.865], [7.855, 6.365, 11.6], [5.627, 4.838, 18.513], [5.908, 5.942, 22.865], [5.907, 0.696, 22.871], [2.988, 5.021, 18.306], [5.853, 2.329, 19.14], [3.022, 9.415, 16.043], [4.149, 6.756, 18.348], [9.411, 4.207, 16.291], [7.757, 2.911, 16.999], [4.16, 1.014, 21.05], [-0.033, 7.848, 15.538], [0.732, 8.524, 18.724], [4.16, 10.049, 22.447], [0.66, 1.016, 21.051], [0.66, 4.796, 22.438], [7.295, 3.676, 18.814], [4.162, 8.794, 20.864], [7.958, 7.154, 18.289], [7.658, 4.794, 22.436], [9.396, 8.146, 17.068], [2.41, 0.699, 22.868], [10.141, 9.728, 14.77], [6.066, 7.421, 18.985], [8.441, 5.251, 17.88], [2.412, 7.384, 21.344], [9.406, 3.502, 22.811], [9.27, 2.312, 19.149], [0.295, 5.791, 15.952], [4.096, 3.373, 18.727], [0.578, 1.845, 18.462], [9.413, 8.755, 22.821], [5.978, 9.373, 16.73], [6.954, 7.466, 16.377], [4.722, 8.776, 14.942], [7.661, 6.27, 21.052], [9.409, 2.133, 21.339], [3.647, 6.495, 16.327], [9.412, 7.386, 21.346], [2.412, 5.943, 22.865], [1.026, 10.394, 18.556], [0.641, 3.472, 17.084], [9.572, 7.463, 19.325], [2.447, 2.271, 19.177], [2.411, 3.503, 22.803], [0.655, 3.542, 20.853], [9.411, 0.698, 22.872], [2.41, 2.132, 21.334], [7.66, 3.543, 20.85], [8.615, 7.506, 14.289], [9.41, 5.943, 22.865], [0.662, 6.267, 21.051], [10.189, 1.042, 16.717], [0.66, 8.793, 20.864], [8.264, 1.059, 16.536], [0.66, 10.049, 22.446], [5.911, 7.385, 21.344], [5.909, 3.501, 22.804], [4.107, 6.792, 14.336], [7.146, 10.429, 15.117], [9.132, 2.492, 14.901], [4.161, 6.268, 21.047], [2.41, 8.755, 22.818], [8.399, 3.98, 12.097], [3.407, 2.074, 12.666], [4.246, 8.728, 17.539], [7.374, 10.241, 17.744], [4.64, 0.482, 16.396], [5.568, 10.255, 13.625], [1.498, 8.366, 16.739], [8.185, 2.405, 13.11], [9.5, 9.102, 11.808], [0.352, 5.218, 13.174], [9.026, 5.634, 13.1], [8.496, 9.559, 13.583], [0.337, 1.255, 14.691], [2.097, 8.689, 11.474], [2.191, 4.803, 16.469], [7.745, 8.231, 11.106], [4.431, 2.032, 14.289], [6.782, 9.056, 12.717]]}, "run_times": ["melt and quench of 2 cells with the learned potential PET-MAD, 64 runs (162 atoms): 2,001 to 4,975 s each on 4 vCPUs (AMD EPYC, Intel Xeon).", "r²SCAN relaxation, 128 runs (162 atoms): 108 to 693 s each on 16 vCPUs (AMD EPYC, Intel Xeon).", "HSE06 single point, 4 runs (162 atoms): 415 to 692 s each on 16 vCPUs (AMD EPYC)."]}